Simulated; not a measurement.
{"formula": "Li2MgNiF6", "space_group": "R3", "property": "magnetic ground state among collinear orders", "method": {"name": "r²SCAN+U (U = 2.4 eV on Ni)", "program": "dft", "known_error": "On oxides and halides with a U in our tests, it told rightly whether a magnet has a net moment or is an antiferromagnet in 158 of 184, missed measured ordered moments by 0.3 μB on average, and gave an order to 10 of 11 that really have none. Its competing phases and elements may have used any of our builds. Put on one zero, their energies agreed within 0.13 meV per atom in nine of ten, but about one magnetic run in fifty ended in another state."}, "notes": ["The moments are spins alone, and a site's is that within a sphere whose radius is about 0.4 of its atom's shortest bond.", "In our tests on five chlorides and bromides, the gap in r²SCAN with a U was up to 1.5 eV too narrow. We have tested no fluoride, whose gap may be several eV too narrow."], "caution": "Some of these results are doubtful; see the notes after them.", "structure": {"cell": {"a": 5.018, "c": 13.703}, "sites": [["Li", "3a", 0, 0, 0], ["Li", "3a", 0, 0, 0.4983], ["Mg", "3a", 0, 0, 0.2054], ["Ni", "3a", 0, 0, 0.7037], ["F", "9b", 0.0258, 0.6756, 0.2771], ["F", "9b", 0.0295, 0.3559, 0.7783]], "relaxed_in": "r²SCAN+U (U = 2.4 eV on Ni)", "starting_structure": "a calculated one from the Alexandria database"}, "values": {"magnetic_order": "ferromagnetic", "kind_of_order_is_decided_in_this_method": false, "net_moment_μB_per_formula_unit": 2.0, "magnetisation_T": 0.23, "site_moments_μB": {"Ni": 1.76}, "list_of_orders": [{"order": "spins opposed in none of the Ni–Ni pairs at 5.02 Å and all at 5.41 Å", "energy_meV_per_magnetic_atom": -0.1}, {"order": "parallel spins", "energy_meV_per_magnetic_atom": 0}, {"order": "spins opposed in 2/3 of the Ni–Ni pairs at 5.02 Å and 2/3 at 5.41 Å", "energy_meV_per_magnetic_atom": 0.0}, {"order": "spins opposed in 2/3 of the Ni–Ni pairs at 5.02 Å and 1/3 at 5.41 Å", "energy_meV_per_magnetic_atom": 0.0}]}, "ground_state": {"method": "r²SCAN+U", "program": "dft", "energy_above_hull_meV_per_atom": 13}, "notes_on_the_results": {"notes": ["By their coarse meshes of k-points, the list's energies can be several meV off.", "The lowest orders that were compared lie within 1 meV per magnetic atom of each other, so in this method the crystal would order only below about 10 K, if at all, unless other pairs of spins couple more strongly.", "The magnetic order is undecided, since the lowest states are too close to rank with confidence. One of them has opposed spins and no net moment, and the values are for another.", "No state is clearly lower than this one, of those found from five collinear starts. The list's distances and energies, per Ni, are from rougher runs with fewer k-points, on the structure relaxed from parallel spins. With the full k-points, and relaxed only where that promised a gain, the best other state lies 0.1 meV per Ni lower. That is so slight that parallel spins are shown by convention. The gap depends on the order: in r²SCAN+U and on the same k-points, another state, with opposed spins and no net moment, has a gap that is 0.10 eV wider. The list leaves out the state without moments, which lies at +3165."]}}